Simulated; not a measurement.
{"formula": "Y2TeS2", "space_group": "P-3m1", "property": "electric field gradients and quadrupole couplings", "method": {"name": "r²SCAN+rVV10", "program": "dft", "known_error": "In our tests on 74 crystals, 83 quadrupole couplings of various elements lay typically 10% from the measured ones, and within 25% four times in five, though small ones can be far off."}, "notes": ["The gradients are for atoms at rest. Vzz is the tensor's principal value of largest size. A coupling is the size of eQVzz/h, for the isotope's tabulated quadrupole moment Q (Stone, IAEA, INDC(NDS)-0833, 2021).", "Spin–orbit coupling is left out, which can move the gradients at and beside Te. In our tests it moved some heavy elements' by next to nothing, and Bi's in Bi₂Se₃ by over half.", "The remaining notes are on the crystal's structure and ground state.", "The gap in r²SCAN+rVV10 is typically 20 to 30% too narrow, by our tests."], "structure": {"cell": {"a": 4.461, "c": 7.632}, "sites": [["Y", "2d", "1/3", "2/3", 0.2679], ["Te", "1a", 0, 0, 0], ["S", "2d", "1/3", "2/3", 0.6344]], "relaxed_in": "r²SCAN+rVV10", "starting_structure": "a calculated one from the Open Quantum Materials Database"}, "values": {"sites": {"Y": {"Vzz_1e21_V_per_m2": 2.71, "asymmetry": 0.0}, "Te": {"Vzz_1e21_V_per_m2": -1.62, "asymmetry": 0.0}, "S": {"Vzz_1e21_V_per_m2": -1.02, "asymmetry": 0.0, "Vzz_axis": "along c (towards a neighbouring Y)", "isotope": "33S", "quadrupole_coupling_size_MHz": 1.72, "highest_NQR_line_MHz": 0.858}}}, "ground_state": {"method": "r²SCAN+rVV10", "program": "dft", "energy_above_hull_meV_per_atom": 17, "magnetic_order": "none"}, "notes_on_the_results": {"notes": ["By Löwdin's projections, S's p orbital along the axis of Vzz holds 1.61 electrons, and the two across it 1.60 each on average. These counts move charge from anions to cations, so they compare only between sites with like neighbours, and to about 0.03 electron. In our tests an imbalance of under 0.2 electron followed the gradient poorly."]}, "run_times": {"this_property": ["r²SCAN+rVV10 single point with electric field gradients (5 atoms, 375 k-points): 7 s on 4 vCPUs (AMD EPYC).", "r²SCAN+rVV10 single point (5 atoms, 375 k-points): 8 s on 4 vCPUs (AMD EPYC).", "Together these used 60 vCPU-seconds."]}}